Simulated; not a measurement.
{"formula": "RbK4I5", "space_group": "I4/mmm", "property": "refractive index and optical absorption", "method": {"name": "r²SCAN with spin–orbit coupling, by independent particles, with the shift that would give HSE06's gap without the coupling, and without excitons, local fields or phonons", "program": "dft", "known_error": "In our tests it missed 15 measured gaps of compounds of Tl, Pb or Bi by 0.4 eV on average, mostly too low, and eight refractive indices were 4% too high."}, "notes": ["Each transition is smeared by 0.1 eV, which limits how well an onset is placed.", "The onsets rest on HSE06's gap, which is too narrow in such halides, and leave out excitons, which lower a real edge and so take back part of that error. In our tests on five, that gap lay from 1.5 eV under the measured edge of absorption to 0.3 above it.", "The remaining notes are on the crystal's structure and ground state.", "The gap of a halide in r²SCAN+rVV10 is typically 25 to 35% too narrow, by our tests.", "With spin–orbit coupling a gap in r²SCAN+rVV10 is usually too narrow, so it needn't be nearer the real one than the gap without."], "values": {"refractive_index_at_long_wavelengths": 1.72, "electronic_permittivity": 2.95, "refractive_index_at_589_nm": 1.76, "birefringence_at_long_wavelengths": 0.0, "birefringence_at_589_nm": 0.0, "abbe_number": 26, "onset_of_direct_absorption_at_1_per_μm_eV": 4.7, "onset_above_band_gap_eV": 0.02, "onset_of_direct_absorption_at_10_per_μm_eV": 5.68, "direct_absorption_at_589_nm_per_μm": 0, "efficiency_of_an_ideal_solar_cell_0.5_μm_thick_by_direct_absorption_percent": 0.0}, "structure": {"cell": {"a": 5.003, "c": 35.323}, "sites": [["Rb", "2a", 0, 0, 0], ["K", "4e", 0, 0, 0.2009], ["K", "4e", 0, 0, 0.3992], ["I", "2b", 0, 0, 0.5], ["I", "4e", 0, 0, 0.1022], ["I", "4e", 0, 0, 0.2999]], "relaxed_in": "r²SCAN+rVV10", "starting_structure": "a calculated one from the Alexandria database"}, "ground_state": {"method": "r²SCAN+rVV10", "program": "dft", "energy_above_hull_meV_per_atom": 3, "magnetic_order": "none"}, "notes_on_the_results": {"notes": ["Every transition is moved up by 0.36 eV, which without the coupling would make the least direct gap 4.99 eV, as in HSE06. The coupling narrows r²SCAN's least direct gap by 0.31 eV, to 4.32 eV, which the shift makes 4.68 eV. It narrows r²SCAN's band gap by 0.31 eV, and the same change turns the 4.99 eV in HSE06 into 4.68 eV.", "Up to 12 eV, the mean ε₂, smoothed by 0.1 eV, has peaks of 5.0 at 7.0 eV and 4.9 at 8.5 eV.", "Without the coupling, by the same functional and shift, absorption would reach 1 per μm at 4.99 eV, which is at its band gap of 4.99 eV; the index at 589 nm would be 1.75; the Abbe number would be 27.2; a film's efficiency would be 0.0%."]}, "run_times": {"this_property": ["r²SCAN single point, 2 runs (10 atoms): 15 s (25 k-points) and 19 s (128 k-points) on 4 vCPUs (Intel Xeon).", "r²SCAN single point with band energies, 2 runs (10 atoms, 25 k-points): 9 s (bands at 3 k-points) and 16 s (bands at 29 k-points) on 4 vCPUs (Intel Xeon).", "HSE06 single point with band energies (10 atoms, 25 k-points, bands at 4 k-points): 24 s on 16 vCPUs (Intel Xeon).", "r²SCAN+SOC single point with band energies (10 atoms, 25 k-points, with a search for the band edges over many further k-points): 14 s on 16 vCPUs (Intel Xeon).", "r²SCAN+SOC single point with independent-particle optics (10 atoms, 49 k-points, 3,136-point k-mesh for the optics, 276 bands): 18 min on 16 vCPUs (Intel Xeon).", "r²SCAN single point with independent-particle optics (10 atoms, 49 k-points, 3,136-point k-mesh for the optics, 138 bands): 62 s on 16 vCPUs (Intel Xeon).", "r²SCAN single point with independent-particle optics (10 atoms, 49 k-points, 138 bands, k·p interpolation between the k-points): 75 s on 4 vCPUs (Intel Xeon).", "Together these used 5.4 vCPU-hours."]}}